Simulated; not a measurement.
{"formula": "CoV5(PO4)6", "space_group": "P1", "property": "band gap", "method": {"name": "HSE06, without phonons or spin–orbit coupling", "program": "dft", "known_error": "In our tests on 44 magnetic insulators of 3d metals, HSE06 missed the measured gap, mostly an edge of absorption, by 0.7 eV on average, and was usually too wide."}, "notes": ["HSE06 can hold up moments and open a false gap in a compound that is really a metal, as many with one d electron or a mixed valence are.", "Coordinates of k are in the reciprocal axes of the conventional cell.", "The remaining notes are on the crystal's structure and ground state.", "r²SCAN+U can choose the wrong magnetic order, or give one to a crystal that really has none.", "With a U, an order of the d orbitals can distort a crystal far more than it really does."], "caution": "The crystal's structure or ground state is in some doubt; see the notes after the results.", "values": {"band_gap_eV": 0.7, "gap_type": "direct", "valence_top_at": "zone-boundary point k = (0.5, 0, 0.5)", "conduction_bottom_at": "zone-boundary point k = (0.5, 0, 0.5)", "least_direct_gap_eV": 0.7, "sizes_of_the_largest_moments_within_atomic_spheres_μB": {"Co": 2.61, "V": 2.18}}, "structure": {"cell": {"a": 8.336, "b": 8.357, "c": 8.422, "alpha": 61.25, "beta": 61.32, "gamma": 61.62}, "sites": [["Co", "1a", 0, 0, 0], ["V", "1a", 0.1456, 0.1394, 0.1413], ["V", "1a", 0.2898, 0.2799, 0.2832], ["V", "1a", 0.5006, 0.4972, 0.4974], ["V", "1a", 0.6451, 0.638, 0.6404], ["V", "1a", 0.7911, 0.7834, 0.7855], ["P", "1a", 0.1003, 0.3925, 0.6862], ["P", "1a", 0.1924, 0.8915, 0.5978], ["P", "1a", 0.3975, 0.6855, 0.0994], ["P", "1a", 0.5997, 0.1846, 0.891], ["P", "1a", 0.6911, 0.0972, 0.395], ["P", "1a", 0.8975, 0.5938, 0.1853], ["O", "1a", 0.0317, 0.8204, 0.6422], ["O", "1a", 0.054, 0.3902, 0.1965], ["O", "1a", 0.0969, 0.2406, 0.8847], ["O", "1a", 0.1377, 0.326, 0.5315], ["O", "1a", 0.1661, 0.9543, 0.7483], ["O", "1a", 0.2014, 0.0494, 0.3962], ["O", "1a", 0.2441, 0.8851, 0.0961], ["O", "1a", 0.2579, 0.4749, 0.6309], ["O", "1a", 0.3286, 0.5292, 0.1368], ["O", "1a", 0.3939, 0.7315, 0.5682], ["O", "1a", 0.3962, 0.1916, 0.048], ["O", "1a", 0.4782, 0.6307, 0.2551], ["O", "1a", 0.5379, 0.1341, 0.3234], ["O", "1a", 0.5557, 0.7049, 0.8988], ["O", "1a", 0.572, 0.3861, 0.7315], ["O", "1a", 0.6346, 0.2537, 0.4751], ["O", "1a", 0.6479, 0.0238, 0.8214], ["O", "1a", 0.7114, 0.8952, 0.5515], ["O", "1a", 0.7369, 0.5667, 0.3862], ["O", "1a", 0.7481, 0.1604, 0.9576], ["O", "1a", 0.8283, 0.6384, 0.0257], ["O", "1a", 0.8911, 0.0968, 0.2407], ["O", "1a", 0.8981, 0.5522, 0.7058], ["O", "1a", 0.9645, 0.7441, 0.1577]], "relaxed_in": "r²SCAN+U (U = 2.3 eV on Co and 1 eV on V)", "starting_structure": "a calculated one from the Materials Project"}, "ground_state": {"method": "r²SCAN+U", "program": "dft", "energy_above_hull_meV_per_atom": 63, "band_gap_eV": 0.23, "magnetic_order": "ferrimagnetic"}, "notes_on_the_results": {"notes": ["Both edges belong to the spin of the negative moments.", "The conduction bands are as low at the zone-boundary point k = (0, 0, 0.5), to within 0.01 eV.", "The remaining notes are on the crystal's structure and ground state.", "The crystal's structure is within 0.1 Å of space group R3.", "The crystal's relaxation began in space group R3 with 36 atoms in the primitive cell, and didn't keep that symmetry."]}, "run_times": {"this_property": ["HSE06 single point with band energies, 3 runs (36 atoms, 3×3×3 k-mesh, spin-polarised): from 2.6 min to 3.2 min (both of those: bands at 8 k-points) on 32 vCPUs (AMD EPYC), summing to 8.7 min.", "PBEsol+U single point, 2 runs (36 atoms, 8 k-points, spin-polarised): 24 to 41 s each on 4 vCPUs (AMD EPYC).", "PBEsol+U search for the lowest filling of the orbitals (36 atoms, 8 k-points, spin-polarised, light settings): 9.4 min on 4 vCPUs (AMD EPYC).", "Together these used 5.4 vCPU-hours."]}}